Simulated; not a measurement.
{"formula": "BaO", "space_group": "P6_3/mmc", "property": "relaxed structure and formation energy", "method": {"name": "r²SCAN+rVV10", "program": "dft"}, "notes": ["A learned potential took the relaxation's first steps, and DFT finished it. No distortion of lower symmetry was looked for, except any that an order of spins or orbitals brings, so the crystal may be unstable against one.", "The hull is built from a list of measured and predicted phases of these elements, in the same method. Most of those were relaxed by a learned potential and then loosely by DFT, which in a few left the potential's cell as it was.", "A crystal with this formula and space group has been made, but this one began from another, predicted structure, and needn't have the same arrangement of atoms.", "The formation energy is relative to bcc Ba and O₂ molecules.", "The gap in r²SCAN+rVV10 is typically 20 to 30% too narrow, by our tests."], "structure": {"cell": {"a": 4.519, "c": 5.553}, "sites": [["Ba", "2c", "1/3", "2/3", 0.25], ["O", "2d", "1/3", "2/3", 0.75]], "relaxed_in": "r²SCAN+rVV10", "before_relaxation": {"source": "a calculated one from the Alexandria database", "space_group": "P6_3/mmc", "cell": {"a": 4.593, "c": 5.644}, "sites": [["Ba", "2c", "1/3", "2/3", 0.25], ["O", "2d", "1/3", "2/3", 0.75]]}}, "values": {"formation_energy_eV_per_atom": -2.762, "energy_above_hull_meV_per_atom": 69, "cohesive_energy_eV_per_atom": 5.3, "band_gap_eV": 2.39, "gap_is_direct": true, "least_direct_gap_eV": 2.39, "density_g_per_cm3": 5.19, "volume_Å3_per_atom": 24.55, "magnetic_order": "none", "dimensions_of_bonding": 3, "is_polar": false, "nearest_neighbours_Å": {"Ba–O": 2.61}, "neighbours": {"Ba": "5 O (3 at 2.61 and 2 at 2.78 Å) [BaO₅ trigonal bipyramid]", "O": "5 Ba (3 at 2.61 and 2 at 2.78 Å)"}, "shortest_distances_of_other_pairs_Å": {"Ba–Ba": 3.81}, "lowest_mixture_of_other_formulas": [{"formula": "Ba4O3", "space_group": "R-3m", "share_of_atoms": 0.7, "formation_energy_eV_per_atom": -2.382, "structure_is_from": "Alexandria"}, {"formula": "BaO2", "space_group": "I4/mmm", "share_of_atoms": 0.3, "formation_energy_eV_per_atom": -2.167, "structure_is_from": "the Materials Project"}], "energy_above_that_mixture_meV_per_atom": -444}, "measured": ["Measured on BaO (cubic, Fm-3m): band gap 3.8 eV (300 K).", "Measured on BaO (NaCl structure, Fm-3m): band gap 3.98 eV (2 K, direct, at X).", "Measured on BaO (phase not stated): band gap 3.8 eV (123 to 303 K).", "Measured on BaO (Fm-3m): cohesive energy 983 kJ/mol (298 K, standard enthalpy of atomisation).", "Measured on BaO (Fm-3m): cohesive energy 983 kJ/mol (298.15 K, enthalpy of atomisation at 298 K).", "Measured on BaO (Fm-3m): density 5.992 g/cm³.", "Measured on BaO (rock salt, Fm-3m): density 6.001 g/cm³ (296 K, X-ray density).", "Measured on BaO (Fm-3m): formation enthalpy -553.5 kJ/mol.", "Measured on BaO (NaCl type, Fm-3m): formation enthalpy -553.5 kJ/mol, or -2.868 eV/atom (298 K).", "Measured on BaO (NaCl type, Fm-3m): smallest direct gap 3.98 eV (single crystal, 2 K, direct gap at X point)."], "notes_on_the_results": {"notes": ["Through its 5 O, Ba shares edges with 6 Ba, and corners with 8 Ba (Ba–O–Ba 120 to 180°).", "The crystal lies 69 meV per atom above another structure of this formula, a measured one (COD 9008599) in space group Fm-3m. That structure has a formation energy of −2.831 eV per atom and 21.0 Å³ per atom, and is listed with 2 atoms in its primitive cell. On its own mesh of k-points, that structure's gap is 2.3 eV in r²SCAN+rVV10.", "No moments survive from a start with parallel spins.", "The band gap is direct, at Γ."], "on_the_method": {"known_error": "On compounds with a large volume per atom in our tests, it missed measured formation enthalpies by 0.06 eV per atom and volumes by 1.7% on average. Its competing phases and elements may have used any of our builds. Put on one zero, their energies agreed within 0.13 meV per atom in nine of ten, but about one magnetic run in fifty ended in another state."}}, "run_times": {"relaxation_and_ground_state": ["The learned potential PET-MAD, first guess at the structure, which DFT may not use (4 atoms): 12 s on 4 vCPUs (AMD EPYC).", "r²SCAN+rVV10 single point, 2 runs (4 atoms): 6 s (100 k-points, spin-polarised) and 6 s (448 k-points) on 4 vCPUs (AMD EPYC).", "r²SCAN+rVV10 relaxation (4 atoms, 100 k-points, 4 steps): 6 s on 4 vCPUs (AMD EPYC).", "r²SCAN+rVV10 single point with band energies, 2 runs (4 atoms, 100 k-points): 5 s (bands at 6 k-points) and 8 s (bands at 72 k-points) on 4 vCPUs (AMD EPYC).", "Together these used 2.9 vCPU-minutes."]}}